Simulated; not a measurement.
{"title": "GeCl₄(g) → GeCl₃* + Cl*, at two neighbouring rebonded atoms at a step's foot (bare Si and bare Si) on otherwise H-covered Si(001)-2×1 with rebonded SB steps", "sort": "dissociative adsorption", "process": "epitaxy on Si from the vapour, or its doping, pretreatment or contamination", "equation": "GeCl₄(g) → GeCl₃* + Cl*", "surface": "H-covered Si(001)-2×1 with rebonded SB steps: a strip of the top layer, three dimers long, that repeats every eight surface spacings. The steps cross its dimer rows, and the lower terrace's first atoms are bonded to their edges. Each dangling bond bears H, except at the reacting site. The site is two neighbouring rebonded atoms at a step's foot (Si and Si), which are bare. What it costs to uncover a site isn't counted. In the equation, * marks a group on the surface.", "molecules": ["germanium tetrachloride"], "series": [{"series": "dissociative adsorption, as the face changes (reaction: GeCl₄(g) → GeCl₃* + Cl*; crystal: Si; cover of the other sites: H)", "what_changes": "the face", "here": "(001)-2×1 with rebonded SB steps, at two neighbouring rebonded atoms at a step's foot (bare Si and bare Si)"}, {"series": "dissociative adsorption, as the reaction changes (crystal: Si; face: (001)-2×1 with rebonded SB steps; cover of the other sites: H; at two neighbouring rebonded atoms at a step's foot (bare Si and bare Si))", "what_changes": "the reaction", "here": "GeCl₄(g) → GeCl₃* + Cl*"}, {"series": "dissociative adsorption, as the site changes (reaction: GeCl₄(g) → GeCl₃* + Cl*; crystal: Si; face: (001)-2×1 with rebonded SB steps; cover of the other sites: H)", "what_changes": "the site", "here": "at two neighbouring rebonded atoms at a step's foot (bare Si and bare Si)"}], "method": {"slab": "The slab has 7 atomic layers, and was built at the bulk's r²SCAN+rVV10 lattice constants. Its lowest two layers are held, as is the underside's ending of H. The top's reconstruction and cover were chosen, and weren't tested against others. For this record DFT relaxed all but the 128 held atoms of the slab's 294 (Si₂₀₄H₉₀), in a periodic cell of 15.37 by 30.75 Å at 90° (4.73 nm²) that is 27.5 Å high.", "dft": "Plane-wave PAW DFT in our DFT code, with a cutoff of 510 eV (around which the plane waves fade out), the single k-point (0.25, 0.25), Gaussian smearing of 0.02 eV and a dipole correction. Each gas is one molecule in a box, at the same cutoff. Structures were converged on r²SCAN+rVV10's own forces, to 0.03 eV/Å unless a doubt says otherwise, by our optimiser, in which a learned potential only chooses the next point. Each energy is then a single point with a search for lower electronic states, magnetic ones included. The values in HSE06-D3(BJ), rev-vdW-DF2 and RPBE are such single points on r²SCAN+rVV10's structures, and not those methods' own minima or saddles. RPBE has no dispersion term, so can put a state that dispersion binds, as it does a large adsorbed molecule, far too high.", "search": "Paths were searched with the potential PET-MAD (PET-MAD-S 1.6, learned from r²SCAN without spin), with D3(BJ) added. From 2 choices of reacting atoms it relaxed 105 poses with the bonds half made, tried to climb from 11 of them to saddles, and drove the bonds from 10 other starts, and found 10 paths, repeats included. 2 of the lowest paths were then tried in DFT. The record gives one that runs downhill from the gas if there is one, and otherwise the lowest, preferring those without side reactions. Each saddle has a negative curvature in DFT, and was followed down on both sides. A lower path, or another reaction altogether, may exist. Any barrier between the gas and the path's start wasn't searched for in DFT.", "zero_point_terms": "They are harmonic, from the vibrations of 12 atoms at and around the reacting bonds, with all the others held. Each is for r²SCAN+rVV10's own states, and needn't suit a method whose value is between others."}, "known_errors": ["This sort of step missed our check against measurements. Against 3 measured activation energies of hydrides' and HCl's sticking on Si(001) and Ge(001), with zero-point terms added and the lowest of our mechanisms for each, r²SCAN+rVV10 was off by 0.33 eV on average (98% of their mean size), and too low in each. On the same structures the error was 0.26 eV (77%) in HSE06-D3(BJ), 0.21 eV (62%) in rev-vdW-DF2, 0.19 eV (57%) in RPBE. An apparent activation energy of sticking is only a rough measure of the saddle's energy from the gas.", "In 94 random steps of this kind, a second search with two to four times the tries found a path more than 0.1 eV lower, or one with no barrier, in 6, where barriers averaged 1.0 eV. Six slower ones hadn't ended, and neither search can find a mechanism that wasn't among its routes.", "On our structures, mostly of non-metals, VASP's single points repeated 133 of r²SCAN+rVV10's barriers to 0.008 eV on average (1% of their mean size), and 159 reaction energies to 0.012 eV (1%). A finer k-mesh moved such values by under 0.01 eV on average (under 1%), and by 0.17 eV at most.", "Energies are electronic ones, extrapolated to no smearing, with no zero-point, thermal or entropy terms and no spin–orbit coupling. They hold for this slab and coverage, and the slab's size wasn't varied for this case."], "doubts": ["Some of these results are doubtful; see the notes after them."], "reacting_bonds": {"site_and_mechanism": "GeCl₃ goes to a surface Si atom and Cl to the other", "bonds_to_form": ["Ge295–Si24", "Cl296–Si23"], "bonds_to_break": ["Ge295–Cl296"]}, "outcome": "One saddle was found on the path.", "values": [{"quantity": "barrier", "definition": "The energy of the saddle less that of the path's start.", "eV": {"r²SCAN+rVV10": 0.12, "HSE06-D3(BJ)": 0.09, "rev-vdW-DF2": 0.02, "RPBE": 0.26}, "agreement": "The slab's 3 methods with dispersion span 0.10 eV, or 83% of r²SCAN+rVV10's value.", "zero_point_term_to_add_eV": {"r²SCAN+rVV10": -0.01}}, {"quantity": "saddle's energy from the gas", "definition": "The energy of the saddle less that of the reactants apart. It's negative where the saddle lies below the gas's level.", "eV": {"r²SCAN+rVV10": -0.3, "HSE06-D3(BJ)": -0.5, "rev-vdW-DF2": -0.41, "RPBE": 0.49}, "agreement": "The slab's 3 methods with dispersion agree on the sign, and span 0.20 eV, or 67% of r²SCAN+rVV10's value. RPBE, without dispersion, has the opposite sign to r²SCAN+rVV10.", "zero_point_term_to_add_eV": {"r²SCAN+rVV10": 0.0}}, {"quantity": "reverse barrier", "definition": "The energy of the saddle less that of the path's end.", "eV": {"r²SCAN+rVV10": 3.08, "HSE06-D3(BJ)": 3.12, "rev-vdW-DF2": 3.03, "RPBE": 3.0}, "agreement": "The slab's 3 methods with dispersion span 0.09 eV, or 3% of r²SCAN+rVV10's value.", "zero_point_term_to_add_eV": {"r²SCAN+rVV10": -0.03}}, {"quantity": "largest rise", "definition": "Each method's own largest rise from one state to a later one, between the reactants and the products, among the states that it calculated. In r²SCAN+rVV10 it's from the path's start to the saddle.", "eV": {"r²SCAN+rVV10": 0.12, "HSE06-D3(BJ)": 0.09, "rev-vdW-DF2": 0.02, "RPBE": 0.49}, "agreement": "The slab's 3 methods with dispersion span 0.10 eV, or 83% of r²SCAN+rVV10's value.", "zero_point_term_to_add_eV": {"r²SCAN+rVV10": -0.01}}, {"quantity": "adsorption energy", "definition": "The energy of the path's start less that of the reactants apart. It's negative where the gas binds, before it reacts. Only places near the reacting sites were searched.", "eV": {"r²SCAN+rVV10": -0.42, "HSE06-D3(BJ)": -0.59, "rev-vdW-DF2": -0.43, "RPBE": 0.24}, "agreement": "The slab's 3 methods with dispersion agree on the sign, and span 0.17 eV, or 40% of r²SCAN+rVV10's value. RPBE, without dispersion, has the opposite sign to r²SCAN+rVV10.", "zero_point_term_to_add_eV": {"r²SCAN+rVV10": 0.01}}, {"quantity": "reaction energy", "definition": "The energy of the path's end less that of the reactants apart. It's negative where the step releases energy. The product is the minimum in which this path ends, and may not be the lowest.", "eV": {"r²SCAN+rVV10": -3.38, "HSE06-D3(BJ)": -3.62, "rev-vdW-DF2": -3.43, "RPBE": -2.5}, "agreement": "The slab's 3 methods with dispersion agree on the sign, and span 0.24 eV, or 7% of r²SCAN+rVV10's value. RPBE, without dispersion, has the same sign as r²SCAN+rVV10.", "zero_point_term_to_add_eV": {"r²SCAN+rVV10": 0.03}}], "rate_constants": {"about": "log₁₀ of rates in s⁻¹ over one saddle at one site, by harmonic transition-state theory. Each takes its method's energies, and r²SCAN+rVV10's quantum vibrations of the atoms that the zero-point terms cover, with those under 50 cm⁻¹ raised to that. The spread is that of the methods with dispersion. It isn't the whole error, since tunnelling, other paths, anharmonic motion and the other atoms' entropy are left out. None is given where a barrier is too low for the theory, or from a molecule that the method binds by under 3kT. They haven't been checked against measurements, and aren't rates of growth or etching.", "tables": [{"of": "From the gas over the saddle. It's for a free site and an ideal gas at 1 Torr, and holds while adsorbed molecules mostly desorb again. None is given where they would mostly fill the site.", "rates": [{"celsius": 400, "log10_per_second": {"r²SCAN+rVV10": 3.3, "HSE06-D3(BJ)": null, "rev-vdW-DF2": 4.1, "RPBE": -2.7}}, {"celsius": 600, "log10_per_second": {"r²SCAN+rVV10": 3.0, "HSE06-D3(BJ)": 4.2, "rev-vdW-DF2": 3.6, "RPBE": -1.6}, "spread_in_decades": 1.2}, {"celsius": 800, "log10_per_second": {"r²SCAN+rVV10": 2.9, "HSE06-D3(BJ)": 3.8, "rev-vdW-DF2": 3.4, "RPBE": -0.9}, "spread_in_decades": 0.9}, {"celsius": 1000, "log10_per_second": {"r²SCAN+rVV10": 2.8, "HSE06-D3(BJ)": 3.6, "rev-vdW-DF2": 3.2, "RPBE": -0.4}, "spread_in_decades": 0.8}]}, {"of": "From the path's start over the saddle. The molecule can desorb instead, so this doesn't rank gases by how readily they react.", "rates": [{"celsius": 400, "log10_per_second": {"r²SCAN+rVV10": 11.5, "HSE06-D3(BJ)": 11.7, "rev-vdW-DF2": null, "RPBE": null}}, {"celsius": 600, "log10_per_second": {"r²SCAN+rVV10": 11.7, "HSE06-D3(BJ)": 11.9, "rev-vdW-DF2": null, "RPBE": null}}, {"celsius": 800, "log10_per_second": {"r²SCAN+rVV10": 11.8, "HSE06-D3(BJ)": 11.9, "rev-vdW-DF2": null, "RPBE": null}}, {"celsius": 1000, "log10_per_second": {"r²SCAN+rVV10": 11.9, "HSE06-D3(BJ)": 12.0, "rev-vdW-DF2": null, "RPBE": null}}]}, {"of": "Backwards from the path's end over the saddle.", "rates": [{"celsius": 400, "log10_per_second": {"r²SCAN+rVV10": -10.2, "HSE06-D3(BJ)": -10.5, "rev-vdW-DF2": -9.8, "RPBE": -9.6}, "spread_in_decades": 0.7}, {"celsius": 600, "log10_per_second": {"r²SCAN+rVV10": -5.0, "HSE06-D3(BJ)": -5.2, "rev-vdW-DF2": -4.6, "RPBE": -4.5}, "spread_in_decades": 0.6}, {"celsius": 800, "log10_per_second": {"r²SCAN+rVV10": -1.6, "HSE06-D3(BJ)": -1.8, "rev-vdW-DF2": -1.4, "RPBE": -1.3}, "spread_in_decades": 0.4}, {"celsius": 1000, "log10_per_second": {"r²SCAN+rVV10": 0.6, "HSE06-D3(BJ)": 0.5, "rev-vdW-DF2": 0.8, "RPBE": 0.9}, "spread_in_decades": 0.3}]}]}, "notes": ["In the potential, 6 of the 10 paths that were found reached the product with no saddle.", "HSE06-D3(BJ)'s values are less sure, since the program warned of the saddle (dispersion reference change)."], "states": {"about": "All of these are r²SCAN+rVV10's, unless a key names another method. An atom's number is its place in the cell, and a bonded neighbour is any atom within about 1.3 times the sum of the covalent radii, which at a saddle can be a mere contact. Energies count from the surface before the step, with any arriving gas far away. An imaginary wavenumber is from DFT's curvature along a direction that the optimiser's model gave, so its size is a lower limit. Bader's charges are left out where their basins were doubtful, and on a slab with covalent bonds between like atoms, where their signs can mislead. Löwdin's are on another scale, and are too positive by the electrons that their orbitals miss, as their mean shows. Atoms' moments are Hirshfeld's. A slab's gap and edges are those of the whole thin slab at its k-points, surface states and underside included, so they aren't the material's own. Those points omit Γ, so they can overstate even the slab's gap, and serve only to compare states. Where a molecule has no bound empty level, its LUMO is a state of its box. The dipole is the whole cell's, and is positive where its positive end is on top.", "in_order": [{"state": "the surface before the step", "is": "a minimum", "bonded_neighbours_Å": {"Si23": "Si55 2.37, Si54 2.38, Si27 2.50", "Si24": "Si55 2.37, Si56 2.38, Si28 2.50"}, "loewdin_charges_e": {"Si23": 0.04, "Si24": 0.04, "mean of all atoms": 0.04}, "moments_muB": {"cell": 0.0, "Si24": 0.59, "Si23": -0.59}, "gap_eV": {"r²SCAN+rVV10": 1.2, "HSE06-D3(BJ)": 1.56}, "band_edges_from_the_vacuum_eV": {"r²SCAN+rVV10": {"highest_filled": -5.09, "lowest_empty": -3.89}, "HSE06-D3(BJ)": {"highest_filled": -5.27, "lowest_empty": -3.71}}, "dipole_e_Å": 0.45}, {"state": "the arriving gas", "is": "a molecule of GeCl₄", "lengths_Å": {"Ge295–Cl296": 2.11}, "bonded_neighbours_Å": {"Ge295": "Cl296 2.11, Cl297 2.11, Cl298 2.11, Cl299 2.11", "Cl296": "Ge295 2.11"}, "loewdin_charges_e": {"Ge295": 1.06, "Cl296": -0.19, "mean of all atoms": 0.06}, "homo_lumo_gap_eV": {"r²SCAN+rVV10": 5.29, "HSE06-D3(BJ)": 6.33}}, {"state": "the path's start", "is": "a minimum", "energy_eV": -0.42, "lengths_Å": {"Ge295–Si24": 3.99, "Cl296–Si23": 4.06, "Ge295–Cl296": 2.12}, "bonded_neighbours_Å": {"Si23": "Si55 2.38, Si54 2.39, Si27 2.50", "Si24": "Si55 2.37, Si56 2.38, Si28 2.50", "Ge295": "Cl299 2.11, Cl297 2.12, Cl298 2.12, Cl296 2.12", "Cl296": "Ge295 2.12"}, "loewdin_charges_e": {"Si23": 0.03, "Si24": 0.02, "Ge295": 1.04, "Cl296": -0.18, "mean of all atoms": 0.04}, "moments_muB": {"cell": 0.0, "Si23": -0.58, "Si24": 0.54}, "gap_eV": {"r²SCAN+rVV10": 1.16, "HSE06-D3(BJ)": 1.52}, "dipole_e_Å": 0.5}, {"state": "the saddle", "is": "a saddle", "energy_eV": -0.3, "lengths_Å": {"Ge295–Si24": 3.1, "Cl296–Si23": 3.53, "Ge295–Cl296": 2.15}, "angles_deg": {"Cl296–Ge295–Si24": 80, "Ge295–Cl296–Si23": 121}, "imaginary_wavenumber_per_cm": 42, "bonded_neighbours_Å": {"Si23": "Si55 2.37, Si54 2.38, Si27 2.50", "Si24": "Si55 2.38, Si56 2.39, Si28 2.49", "Ge295": "Cl299 2.15, Cl296 2.15, Cl298 2.16, Cl297 2.16", "Cl296": "Ge295 2.15"}, "loewdin_charges_e": {"Si23": 0.05, "Si24": 0.07, "Ge295": 0.95, "Cl296": -0.19, "mean of all atoms": 0.04}, "moments_muB": {"cell": 0.0, "Si23": -0.57, "Si24": 0.37}, "gap_eV": {"r²SCAN+rVV10": 0.82, "HSE06-D3(BJ)": 1.14}, "dipole_e_Å": 0.12}, {"state": "the path's end", "is": "a minimum", "energy_eV": -3.38, "lengths_Å": {"Ge295–Si24": 2.4, "Cl296–Si23": 2.08, "Ge295–Cl296": 4.42}, "bonded_neighbours_Å": {"Si23": "Cl296 2.08, Si54 2.39, Si55 2.39, Si27 2.51", "Si24": "Si55 2.38, Si56 2.41, Si28 2.50, Ge295 2.40", "Ge295": "Cl299 2.14, Cl297 2.18, Cl298 2.18, Si24 2.40", "Cl296": "Si23 2.08"}, "loewdin_charges_e": {"Si23": 0.39, "Si24": 0.05, "Ge295": 0.77, "Cl296": -0.23, "mean of all atoms": 0.04}, "gap_eV": {"r²SCAN+rVV10": 1.41, "HSE06-D3(BJ)": 1.84}, "dipole_e_Å": -0.05}]}, "structures": {"about": "Positions in Å of the reacting groups and the atoms that hold them, with the vacuum along +z. The slab is periodic in its plane, so two bonded atoms may be printed a cell apart. The minima and saddles are r²SCAN+rVV10's.", "the path's start": "Si23 7.70 10.65 13.70; Si24 11.52 10.66 13.68; Si27 7.75 13.15 13.56; Si28 11.47 13.15 13.55; Si54 5.76 9.87 12.56; Si55 9.61 9.82 12.54; Si56 13.46 9.87 12.55; Ge295 11.81 11.19 17.62; Cl296 9.91 11.81 16.91; Cl297 12.12 9.15 17.18; Cl298 13.35 12.36 16.73; Cl299 11.87 11.47 19.72", "the saddle": "Si23 7.69 10.66 13.68; Si24 11.51 10.70 13.66; Si27 7.75 13.15 13.56; Si28 11.47 13.19 13.54; Si54 5.75 9.87 12.55; Si55 9.60 9.82 12.55; Si56 13.46 9.87 12.56; Ge295 11.62 10.32 16.74; Cl296 9.68 11.23 16.54; Cl297 11.87 8.32 15.96; Cl298 13.24 11.72 16.48; Cl299 11.71 9.94 18.85", "the path's end": "Si23 7.67 10.64 13.71; Si24 11.50 10.68 13.67; Si27 7.74 13.15 13.57; Si28 11.47 13.17 13.56; Si54 5.74 9.88 12.53; Si55 9.59 9.82 12.54; Si56 13.48 9.88 12.55; Ge295 12.01 9.97 15.90; Cl296 7.59 9.94 15.66; Cl297 13.17 8.13 15.84; Cl298 13.32 11.51 16.70; Cl299 10.58 9.64 17.47"}, "notes_on_the_results": {"doubts": ["Another proposed path, which might be lower, came to nothing in DFT. The path has a hump, at which no saddle was found."]}, "run_times": ["relaxations with the learned potential PET-MAD and D3(BJ) (294 atoms): 71 s on 8 vCPUs (AMD EPYC).", "r²SCAN+rVV10 relaxation in our DFT code, with the learned potential PET-MAD choosing the steps, 4 runs (294 atoms): 147 to 1,146 s each on 16 vCPUs (AMD EPYC, Intel Xeon).", "a run of our DFT code that needed more memory, 4 runs (294 atoms): 276 to 494 s each on 16 vCPUs (AMD EPYC, Intel Xeon).", "r²SCAN+rVV10 single point in our DFT code, with a search for lower electronic states, 9 runs (294 to 299 atoms): 301 to 1,131 s each on 32 vCPUs (AMD EPYC, Intel Xeon).", "search for the step's paths with the learned potential PET-MAD and D3(BJ) (299 atoms): 6,820 s on 16 vCPUs (AMD EPYC).", "r²SCAN+rVV10 relaxation in our DFT code, with the learned potential PET-MAD choosing the steps, 2 runs (294 to 299 atoms): 691 to 1,517 s each on 32 vCPUs (AMD EPYC).", "r²SCAN+rVV10 relaxation of a molecule in our DFT code, with the learned potential PET-MAD choosing the steps (5 atoms): 18 s on 8 vCPUs (AMD EPYC).", "r²SCAN+rVV10 single point of a molecule in our DFT code, with a search for lower electronic states (5 atoms): 20 s on 8 vCPUs (AMD EPYC).", "r²SCAN+rVV10 search for saddles and their ends in our DFT code, with the learned potential PET-MAD choosing the steps (299 atoms): 20,689 s on 32 vCPUs (Intel Xeon).", "rev-vdW-DF2 single point of a molecule in our DFT code, with a search for lower electronic states (5 atoms): 14 s on 8 vCPUs (AMD EPYC).", "RPBE single point of a molecule in our DFT code, with a search for lower electronic states (5 atoms): 8 s on 8 vCPUs (AMD EPYC).", "HSE06-D3(BJ) single point of a molecule in our DFT code, with a search for lower electronic states (5 atoms): 18 s on 8 vCPUs (AMD EPYC).", "rev-vdW-DF2 single point in our DFT code, with a search for lower electronic states (294 atoms): 309 s on 32 vCPUs (AMD EPYC).", "RPBE single point in our DFT code, with a search for lower electronic states (294 atoms): 213 s on 32 vCPUs (AMD EPYC).", "HSE06-D3(BJ) single point in our DFT code, with a search for lower electronic states (294 atoms): 51 s on one H200.", "rev-vdW-DF2 single points on 3 structures in our DFT code, with a search for lower electronic states (299 atoms): 629 s on 32 vCPUs (AMD EPYC).", "RPBE single points on 3 structures in our DFT code, with a search for lower electronic states (299 atoms): 1,096 s on 32 vCPUs (Intel Xeon).", "HSE06-D3(BJ) single points on 3 structures in our DFT code, with a search for lower electronic states (299 atoms): 155 s on one H200.", "r²SCAN+rVV10 force constants by finite differences in our DFT code (299 atoms): 5,458 s on 16 vCPUs (Intel Xeon).", "r²SCAN+rVV10 force constants by finite differences in our DFT code (5 atoms): 67 s on 8 vCPUs (AMD EPYC).", "r²SCAN+rVV10 force constants by finite differences in our DFT code, 3 runs (294 to 299 atoms): 4,057 to 13,048 s each on 32 vCPUs (AMD EPYC, Intel Xeon)."]}